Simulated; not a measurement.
{"formula": "WSe2", "space_group": "P6_3/mmc", "property": "doping limits", "method": {"name": "r²SCAN+rVV10 supercells of the charged native defects, at one k-point, corrected for their size, and set against HSE06's band edges, with the energies of some that come near setting a limit from a larger supercell of 114 atoms", "program": "VASP 6.6.1, with our DFT code for the band edges and the permittivity, and pydefect 0.10.1 for the correction", "known_error": "Where two crystals' limits differed by 0.75 eV or more, the one with the lower value had reached the higher measured carrier density in 26 of 26 p-type pairs, mostly against three oxides, and 36 of 47 n-type ones, and in wide gaps the limits can be too hopeful by 0.7 eV or more."}, "notes": ["The limits are from vacancies of W and Se; interstitial W and Se; the antisites Se on W and W on Se. Net charges are in brackets, with any spin. With its electrons paired, each is taken at its usual charges, or, if it has none, at growing charges of both signs, up to one that is too great for it, and beyond 4 only as far as its ions' full charges lead. Unpaired electrons are tried where one of those states has a level for them. A listed state needn't be the defect's stable one anywhere in the gap, and at a high charge may include carriers that the host traps beside it. The supercell has 54 atoms, and its images lie 9.9 Å apart. There, at one mean-value k-point, away from Γ, VASP relaxed 51 defect structures with PBEsol, and then, with r²SCAN+rVV10, each defect's best at each charge that it held. A relaxation stops, often at its first step in the second functional, once it is predicted to gain under 4 meV more in the first or 8 meV in the second, and that gain is counted. One that runs out of steps may have up to 50 meV left. The size correction (after Kumagai and Oba) uses a static permittivity of 6.4 to 14.6 by axis.", "A limit is the Fermi level at which the first of these native defects costs nothing, and says nothing of whether a dopant dissolves or is shallow.", "The remaining notes are on the crystal's structure and ground state.", "The gap in r²SCAN+rVV10 is typically 20 to 30% too narrow, by our tests."], "structure": {"cell": {"a": 3.3, "c": 13.149}, "sites": [["W", "2c", "1/3", "2/3", 0.25], ["Se", "4f", "1/3", "2/3", 0.6233]], "relaxed_in": "r²SCAN+rVV10", "starting_structure": "a measured one from the Crystallography Open Database"}, "values": {"host_band_gap_eV": 1.5, "p_type_limit_above_valence_band_eV": -2.03, "n_type_limit_below_conduction_band_eV": -1.04, "growth_for_these_limits": "the best for each doping"}, "ground_state": {"method": "r²SCAN+rVV10", "program": "our DFT code", "energy_above_hull_meV_per_atom": 0, "magnetic_order": "none"}, "notes_on_the_results": {"notes": ["Aligned by the mean electrostatic potential, HSE06's valence-band top lies 0.18 eV below r²SCAN+rVV10's, and its conduction-band bottom 0.20 eV above r²SCAN+rVV10's, whose gap is 1.12 eV with the supercell's settings. These values leave out spin–orbit coupling, which narrows the ground state's gap by 0.08 eV. The chemical potentials are bounded by the crystal's competing phases, calculated in our DFT code with r²SCAN+rVV10 at 0 K. Any lower form of its own formula is ignored.", "With r²SCAN+rVV10, VASP also relaxed the defects that come within 0.2 eV of setting a limit in a larger supercell, of 114 atoms whose images lie 14.4 Å apart, and corrected them likewise. That changed their energies by +0.75 eV for interstitial W (4+), +0.30 eV for Se on W (2+), +0.40 eV for interstitial W (3+, spin 3/2), +0.68 eV for the W vacancy (5−, spin 1/2), +0.21 eV for the W vacancy (4−) and −0.22 eV for the Se vacancy (2−). The results include those changes, while the structures and the other defects' energies are the first cell's. The first cell alone gave a p-type limit of −1.85 eV and an n-type limit of −0.98 eV. In our tests, doubling the cell once more moved such defects' pinning levels by 0.03 eV on average, either way, and by 0.16 at most.", "p-type limit: −2.03 eV, counted from the valence-band top into the gap, and so inside the band. Only with the Fermi level there would interstitial W (4+) and Se on W (2+) cost nothing. This is in the growth that favours p-type doping most, with chemical potentials, counted from the elements at 0 K, of −1.63 eV for W and −0.11 eV for Se.", "In that growth, with the Fermi level at the valence-band top, the formation energies, in the order in which the donors would pin it, are 8.11 eV for interstitial W (4+), 4.06 eV for Se on W (2+), 6.41 eV for interstitial W (3+, spin 3/2), 6.75 eV for W on Se (2+), 3.49 eV for Se on W (+, spin 1/2), 7.07 eV for interstitial W (2+), 6.95 eV for W on Se (+, spin 1/2) and 7.23 eV for interstitial W (+, spin 1/2). Where a defect costs more at a greater charge, by these energies it never takes that charge with the Fermi level in the gap. Interstitial W (4+) has 6 Se at 2.51 to 2.54 Å.", "n-type limit: −1.04 eV, counted from the conduction-band bottom into the gap, and so inside the band. Only with the Fermi level there would the Se vacancy (2−) and the W vacancy (4−) cost nothing. This is in the growth that favours n-type doping most, with chemical potentials, counted from the elements at 0 K, of −0.14 eV for W and −0.85 eV for Se.", "In that growth, with the Fermi level at the conduction-band bottom, the formation energies, in the order in which the acceptors would pin it, are 2.08 eV for the Se vacancy (2−), 4.16 eV for the W vacancy (4−), 5.43 eV for the W vacancy (5−, spin 1/2), 3.76 eV for the W vacancy (3−, spin 1/2), 2.06 eV for the Se vacancy (−, spin 1/2), 4.27 eV for interstitial Se (2−), 4.96 eV for Se on W (2−), 5.53 eV for W on Se (2−), 4.64 eV for interstitial Se (−, spin 1/2), 5.08 eV for W on Se (−, spin 1/2) and 5.15 eV for Se on W (−, spin 1/2). Where a defect costs more at a greater charge, by these energies it never takes that charge with the Fermi level in the gap. Around the Se vacancy (2−), its 3 nearest W (at first 2.53 Å away) move about 0.05 Å inwards.", "The Se vacancy (2+), the Se vacancy (+), interstitial W (5+), Se on W (4+), Se on W (3+), W on Se (4+) and W on Se (3+) are left out, since each doesn't hold that charge here, and takes electrons from the valence band or from distant atoms. Se on W (4−), Se on W (3−), W on Se (4−) and W on Se (3−) are left out, since each doesn't hold that charge here, and gives electrons to the conduction band or to distant atoms. Whether a defect holds a charge was tested only in PBEsol or r²SCAN, so a state that is left out might be held with the Fermi level between r²SCAN's band edge and HSE06's. Both limits lie beyond r²SCAN's own band edges, so such a state could pin the Fermi level sooner. A hole or an electron in a wide orbital that is made of a band's own states is taken to move with that band's edge from r²SCAN to HSE06. The formation energies above include that change, which is 0.36 eV for Se on W (2+), 0.18 eV for Se on W (+, spin 1/2), 0.60 eV for the W vacancy (5−, spin 1/2) and 0.40 eV for W on Se (2−). Far inside a band, a charge state that wasn't calculated can form first. So may one that the defect doesn't hold at the band's edge. Such a limit can therefore be too hopeful, by up to about 1 eV."]}, "run_times": {"this_property": ["Our DFT code, r²SCAN single point, 2 runs (6 atoms): 4 s (363 k-points) and 6 s (98 k-points) on 4 vCPUs.", "Our DFT code, r²SCAN single point with band energies, 3 runs (6 atoms): from 4 s (98 k-points, bands at 27 k-points) to 15 s (243 k-points, bands at 4 k-points) on 4 vCPUs, summing to 28 s.", "Our DFT code, HSE06 single point with band energies (6 atoms, 128 k-points, bands at 3 k-points): 21 s on 16 vCPUs (AMD EPYC).", "Our DFT code, r²SCAN DFPT Γ-point phonons, permittivity and Born charges with their ground state (6 atoms, 128 k-points, 128-point k-mesh for the density and further k-points of its own for the field's response): 44 s on 4 vCPUs (AMD EPYC 9R45).", "pydefect, finite-size charge corrections, 81 runs: 2 to 3 s each on 4 vCPUs (Intel Xeon), summing to 2.7 min.", "Its runs, timed or not, include those on the perfect crystal, and any on an element, but not those behind its hull of competing phases."]}}